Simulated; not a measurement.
{"formula": "CdFeNpO6", "space_group": "P4_2nm", "property": "relaxed structure and formation energy", "method": {"name": "r²SCAN+U (U = 2.5 eV on Fe and 1 eV on Np)", "program": "dft", "known_error": "On 18 oxides and halides of Np and Pu in our tests, each left out of the fit of its elements' energies, it missed measured formation enthalpies by 0.04 eV per atom on average, but, partly against estimated enthalpies, it put some halides 0.05 to 0.27 too low."}, "notes": ["A learned potential took the relaxation's first steps, and DFT finished it. No distortion of lower symmetry was looked for, except any that an order of spins or orbitals brings, so the crystal may be unstable against one.", "The values with spin–orbit coupling rest on a further run, with no atom moved and the spins started along c. All the others leave it out.", "The hull is built from a list of measured and predicted phases of these elements, in the same method. Most of those were relaxed by a learned potential and then loosely by DFT, which in a few left the potential's cell as it was.", "The energies of the metals with a U, and of O₂, F₂ and Cl₂, each have a shift that is fitted to measured formation enthalpies.", "A label such as O1 counts that element's sites, in the structure's order.", "The formation energy is relative to hcp Cd, Fe's fitted energy, Np's fitted energy and O₂'s fitted energy.", "Our list of phases has no other structure of this formula, so none was compared.", "Neptunium has no stable isotope, so this crystal is radioactive.", "Its gap is called direct or indirect in the zone of the magnetic cell, which is twice as large as the crystal's primitive cell and folds its bands.", "The formation energy isn't corrected for spin–orbit coupling.", "In our tests on oxides, the gap in r²SCAN with a U missed measured ones by 0.5 eV on average, and was about as often too wide as too narrow.", "With spin–orbit coupling a gap in r²SCAN+U is usually too narrow, so it needn't be nearer the real one than the gap without.", "r²SCAN+U can choose the wrong magnetic order, or give one to a crystal that really has none."], "caution": "Some of these results are doubtful; see the notes after them.", "structure": {"cell": {"a": 4.878, "c": 9.639}, "sites": [["Cd", "2a", 0, 0, 0], ["Fe", "2a", 0, 0, 0.3318], ["Np", "2a", 0, 0, 0.6668], ["O", "4c", 0.1789, 0.1789, 0.4997], ["O", "4c", 0.2086, 0.2086, 0.8143], ["O", "4c", 0.2086, 0.2086, 0.1817]], "relaxed_in": "r²SCAN+U (U = 2.5 eV on Fe and 1 eV on Np)", "before_relaxation": {"source": "a calculated one from the Alexandria database", "space_group": "P4_2nm", "cell": {"a": 4.946, "c": 9.708}, "sites": [["Cd", "2a", 0, 0, 0], ["Fe", "2a", 0, 0, 0.3309], ["Np", "2a", 0, 0, 0.6665], ["O", "4c", 0.1778, 0.1778, 0.4997], ["O", "4c", 0.2082, 0.2082, 0.8128], ["O", "4c", 0.2093, 0.2093, 0.1827]]}}, "values": {"formation_energy_eV_per_atom": -1.963, "energy_above_hull_meV_per_atom": 121, "band_gap_eV": 1.16, "gap_is_direct": true, "least_direct_gap_eV": 1.16, "density_g_per_cm3": 7.26, "volume_Å3_per_atom": 12.74, "magnetic_order": "antiferromagnetic", "kind_of_order_is_decided_in_this_method": true, "net_moment_μB_per_formula_unit": 0.0, "band_gap_with_spin_orbit_eV": 0.86, "dimensions_of_bonding": 3, "is_polar": true, "nearest_neighbours_Å": {"Fe–O": 2.02, "Np–O": 2.02, "Cd–O": 2.21}, "neighbours": {"Cd": "6 O (2 at 2.21, 2 at 2.27 and 2 at 2.30 Å) [CdO₆ octahedron, angles 78 to 102°]", "Fe": "6 O (2 at 2.02 and 4 at 2.04 Å) [FeO₆ octahedron, angles 75 to 98°]", "Np": "6 O (4 at 2.02 and 2 at 2.03 Å) [NpO₆ octahedron, angles 75 to 97°]", "O1": "1 Np at 2.03 Å, 1 Fe at 2.04 Å and 1 Cd at 2.21 Å", "O2": "1 Fe at 2.02 Å, 1 Np at 2.02 Å and 1 Cd at 2.30 Å", "O3": "1 Np at 2.02 Å, 1 Fe at 2.04 Å and 1 Cd at 2.27 Å"}, "shortest_distances_of_other_pairs_Å": {"Cd–Fe": 3.2, "Cd–Np": 3.21, "Fe–Np": 3.23}, "lowest_mixture_of_other_formulas": [{"formula": "CdNpO4", "space_group": "Cmmm", "share_of_atoms": 0.667, "formation_energy_eV_per_atom": -2.417, "structure_is_by_analogy": true}, {"formula": "Fe2O3", "space_group": "R-3c", "share_of_atoms": 0.278, "formation_energy_eV_per_atom": -1.703, "structure_is_from": "the Materials Project"}, {"formula": "O2", "share_of_atoms": 0.056}], "energy_above_that_mixture_meV_per_atom": 121}, "notes_on_the_results": {"notes": ["Through its 6 O, Cd shares edges with 1 Fe and 1 Np, and corners with 4 Fe and 4 Np. Through its 6 O, Fe shares edges with 1 Cd and 1 Np, and corners with 4 Cd and 4 Np. Through its 6 O, Np shares edges with 1 Cd and 1 Fe, and corners with 4 Cd and 4 Fe.", "Occupations of the d and f shells' natural orbitals, out of 1 for each spin, with U = 2.5 eV on Fe and 1 eV on Np: Fe, majority 1.00 × 2, 0.99, 0.98 × 2 and minority 0.26, 0.24, 0.10, 0.09, 0.08; Np, majority 0.40, 0.39, 0.34, 0.23, 0.22, 0.18, 0.02 and minority 0.41, 0.36, 0.35, 0.23, 0.21, 0.20, 0.03.", "Its band edges weren't searched for again with spin–orbit coupling, so its gap with that may be too wide."]}, "run_times": {"relaxation_and_ground_state": ["The learned potential PET-OMat, first guess at the structure, which DFT may not use (18 atoms): 9 s on 4 vCPUs (Intel Xeon).", "r²SCAN+U single point, 10 runs: from 21 s (18 atoms, 75 k-points, light settings) to 1.9 min (18 atoms, 75 k-points, spin-polarised) on 4 vCPUs, summing to 11 min.", "r²SCAN+U single point, 7 runs (spin-polarised): from 33 s (18 atoms, 192 k-points) to 84 s (36 atoms, 96 k-points) on 16 vCPUs (Intel Xeon), summing to 6.5 min.", "r²SCAN+U relaxation, 2 runs (18 atoms, spin-polarised, 9 steps): 1.9 min (72 k-points) and 2.3 min (192 k-points) on 16 vCPUs.", "r²SCAN+U search for the lowest filling of the orbitals (18 atoms, 18 k-points, spin-polarised, light settings): 28 s on 4 vCPUs (Intel Xeon).", "r²SCAN+U single point with band energies, 5 runs (36 atoms, spin-polarised): from 93 s (96 k-points, bands at 31 k-points) to 3.7 min (96 k-points, bands at 54 k-points) on 16 vCPUs, summing to 11 min.", "r²SCAN+U+SOC single point with band energies (36 atoms, 18 k-points, bands at 14 k-points): 6.2 min on 16 vCPUs (Intel Xeon).", "Together these used 8.2 vCPU-hours."]}}